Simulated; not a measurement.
{"material": "amorphous SiO₂/largely crystalline HfO₂ with an oxide layer of 50% In and 50% Na", "family": "dipole layers between amorphous silica and largely crystalline hafnia", "design": {"dopant": "Na", "codopant": "In", "share": 50}, "added_cations_1e14_per_cm2": {"In": 3.63, "Na": 3.63}, "method": "Learned potentials made this structure. NEP89 quenched the two films, and PET-MAD relaxed them, and then, with every mass set to 25 u, melted the middle of the stack at 5000 K, held it at 3200 K for 4.5 ps, cooled it to 1400 K in 9 ps and then to 100 K, and relaxed it. r²SCAN at 500 eV (PAW, Γ point, dipole correction) then relaxed it for up to 12 steps, towards 0.12 eV/Å. Atoms tagged 0 stayed where the potentials put them, and those tagged 2 moved as one body. The undoped stacks' and crystalline oxides' values were calculated beforehand in the DFT code, with the same PAW files. A threshold shift is the vacuum step of a blank, which is the same stack with a layer of HfO₂, less this stack's.", "check_against_measurements": "This method missed its check: for six elements, differences between mean shifts were 0.32 V off, where 0.25 was allowed and predicting no change gives 0.44. That supports a large change's direction, and not its size. The other quantities are unchecked. No measured shift was compared for In. No measured shift was compared for Na.", "limits": "There is no silicon channel, gate metal or fixed charge, and the layer was put at the interface by hand. The potentials have no explicit long-range electrostatics. PET-MAD's energies favour large dipoles more than r²SCAN's do, so it probably exaggerates differences between layers. The slab's free faces can set its gap. The melt's height is fixed by an assumed volume for each oxide, which the added thickness mostly repeats.", "note": "This is one small glass. Its step scatters from glass to glass by 0.6 to 1.2 V, depending on the layer, so only the mean of many is a prediction. A state's shares are as the DFT code divides it among the atoms, and another division would give other shares.", "zero_of_the_shifts": "The blank only adds HfO₂ to HfO₂, which should shift nothing, yet its vacuum step lies 0.26 ± 0.05 V from that of the stack with no layer, for an unknown cause. So the zero of these shifts is unsure by about that much, and those from the blank were mostly more negative than the measured ones.", "threshold_shift_of_all_cells_V": {"mean": -0.918, "standard_error": 0.085, "cells": 128, "mean_from_the_stack_with_no_layer": -0.653}, "r2SCAN": {"vacuum_step_hafnia_less_silica_eV": 1.876, "slab_gap_eV": 3.355, "highest_filled_state_shares": {"Si": 0.01, "O": 0.95, "Hf": 0.02, "In": 0.01, "Na": 0.0}, "lowest_empty_state_shares": {"Si": 0.27, "O": 0.66, "Hf": 0.01, "In": 0.03, "Na": 0.04}, "threshold_shift_V": -2.273, "largest_force_left_eV_per_angstrom": 0.108, "dopants": {"In": {"effective_coordination_number": 4.64, "oxygen_bond_angstrom": 2.093, "share_of_its_oxygens_on_Si": 0.21, "share_of_its_oxygens_on_Hf": 0.71}, "Na": {"effective_coordination_number": 4.36, "oxygen_bond_angstrom": 2.363, "share_of_its_oxygens_on_Si": 0.83, "share_of_its_oxygens_on_Hf": 0.39}}, "Si_O_Si_bridges": 42, "oxygens_on_one_Si": 12, "O_O_bonds": 0}, "structure_from_the_learned_potentials": {"cell_angstrom": [10.5, 10.5, 30.0], "elements": "Si O O Si Si Si Si O O Si Si O Si O O O O O O Si O O Si O O O O Si O Si O Si O O O O O O Si O O O Si O Si O Si Si O Si O Si Si O O Si O O O O O O O Si O Si O O O O O O O O O O Hf O O O O O O Hf Hf O Hf Hf Hf Hf O Hf O O Hf Hf Hf O O O O O O Hf Hf O O O O O O O Hf O O Hf O O O O O Hf O Hf O O O O O O O Hf O Hf O Hf Hf O O O Hf O Hf Hf In O O Na O O O Na In O In In O Na Na O", "tags": "1110011111001010100011011001101010001010101110000111001010011011011101011112112112111111121112112111212211211121221112212111221212211211211122111111111111111111", "positions_angstrom": [[9.419, 10.346, 14.225], [4.997, 4.685, 10.78], [3.366, 4.99, 13.705], [3.596, 3.694, 6.878], [5.059, 10.08, 8.698], [6.346, 4.784, 11.812], [0.991, 9.161, 16.064], [9.831, 10.294, 12.619], [9.715, 1.178, 15.069], [1.833, 7.383, 11.932], [6.963, 6.134, 8.466], [6.933, 4.547, 8.756], [9.859, 9.373, 11.29], [4.485, 0.013, 5.488], [9.194, 3.414, 13.724], [4.47, 0.942, 8.002], [1.836, 1.399, 12.796], [0.477, 1.61, 8.145], [4.698, 9.013, 7.55], [1.615, 8.083, 7.337], [5.907, 4.286, 13.255], [10.222, 5.789, 9.608], [4.222, 6.594, 6.831], [0.793, 4.71, 14.526], [7.494, 3.822, 11.123], [10.227, 4.294, 7.487], [6.672, 10.283, 8.865], [4.41, 9.297, 11.521], [4.18, 2.414, 13.538], [5.058, 1.201, 6.485], [0.298, 4.256, 11.802], [3.952, 9.093, 6.087], [9.96, 10.328, 9.968], [4.401, 7.62, 5.55], [2.312, 8.982, 6.128], [0.42, 6.954, 7.265], [2.152, 4.857, 16.968], [8.428, 6.353, 7.763], [4.446, 3.32, 9.965], [5.656, 6.439, 7.574], [0.711, 8.438, 11.38], [4.059, 3.789, 8.426], [3.297, 1.663, 12.369], [3.466, 2.473, 10.923], [7.16, 3.215, 9.645], [4.502, 2.638, 6.034], [7.608, 0.792, 7.966], [0.862, 3.185, 7.962], [8.03, 2.126, 8.837], [7.087, 7.7, 11.193], [4.816, 4.121, 15.619], [0.823, 4.921, 10.46], [9.959, 5.845, 8.004], [2.048, 3.235, 6.862], [8.518, 8.425, 11.231], [10.395, 0.1, 8.399], [6.738, 7.208, 9.666], [1.39, 3.783, 9.389], [3.802, 5.15, 6.23], [4.227, 9.654, 9.964], [4.16, 0.163, 12.339], [8.996, 0.065, 7.537], [9.857, 6.442, 16.985], [4.511, 3.931, 14.044], [0.916, 9.347, 8.138], [10.187, 4.599, 13.305], [5.77, 2.405, 9.827], [5.92, 8.735, 11.726], [6.688, 1.162, 6.65], [1.934, 6.083, 10.91], [2.917, 7.122, 7.746], [6.853, 6.31, 11.992], [3.489, 10.286, 20.407], [5.581, 5.662, 17.834], [9.153, 10.259, 19.874], [6.81, 0.215, 24.512], [8.339, 2.945, 15.484], [7.235, 7.526, 15.456], [8.74, 5.992, 22.872], [9.499, 3.392, 17.17], [1.635, 3.429, 19.78], [10.004, 3.951, 22.131], [8.037, 0.633, 17.518], [3.794, 8.828, 16.513], [2.279, 6.026, 15.077], [6.945, 3.189, 17.413], [2.798, 1.319, 18.916], [5.479, 6.577, 19.673], [0.253, 2.318, 21.2], [5.337, 5.792, 23.382], [9.182, 7.536, 20.763], [5.645, 2.306, 21.527], [4.277, 7.877, 18.359], [3.65, 9.383, 23.34], [7.161, 9.945, 19.638], [10.41, 5.897, 21.55], [7.676, 7.57, 22.166], [2.884, 10.022, 17.982], [7.788, 8.53, 18.193], [4.047, 2.269, 17.557], [6.722, 4.793, 24.356], [1.715, 7.201, 13.5], [0.442, 7.493, 22.636], [5.57, 9.834, 23.322], [2.8, 8.644, 19.529], [6.508, 8.289, 20.521], [7.484, 2.658, 22.422], [6.206, 6.059, 21.582], [5.771, 0.546, 18.883], [3.979, 5.113, 19.736], [2.062, 2.455, 22.257], [3.685, 7.561, 20.992], [2.814, 0.527, 22.084], [6.135, 7.862, 23.492], [4.134, 7.048, 15.541], [9.213, 7.142, 18.683], [3.92, 2.285, 20.4], [6.455, 0.247, 21.705], [4.696, 4.079, 22.359], [6.585, 3.295, 20.052], [3.583, 6.523, 23.884], [3.031, 4.081, 21.216], [1.744, 7.728, 16.358], [9.942, 0.872, 18.275], [8.618, 9.249, 22.783], [9.962, 0.783, 22.227], [1.162, 1.994, 17.715], [8.974, 2.379, 24.461], [0.882, 8.221, 19.847], [1.91, 5.618, 21.849], [4.53, 1.269, 22.908], [7.972, 3.916, 18.906], [7.895, 9.888, 14.329], [8.252, 0.908, 23.342], [0.164, 9.741, 17.333], [10.295, 9.283, 21.433], [8.376, 4.034, 23.557], [7.66, 5.93, 19.159], [1.089, 0.75, 20.068], [9.468, 2.572, 19.58], [2.533, 7.65, 22.64], [1.528, 9.582, 22.388], [5.92, 1.518, 17.114], [0.661, 4.046, 18.076], [8.989, 6.5, 15.117], [10.358, 9.084, 14.853], [7.723, 4.856, 15.439], [1.691, 9.805, 13.324], [3.317, 8.119, 11.725], [5.378, 10.038, 16.22], [9.522, 6.078, 13.21], [6.04, 0.498, 13.725], [7.424, 9.389, 16.284], [6.733, 1.826, 15.272], [5.993, 5.942, 15.844], [4.06, 4.325, 17.726], [10.229, 5.348, 19.466], [1.27, 2.173, 14.883], [3.981, 6.588, 9.904], [2.312, 9.941, 15.47]]}, "structure_after_r2SCAN": {"cell_angstrom": [10.5, 10.5, 30.0], "elements": "Si O O Si Si Si Si O O Si Si O Si O O O O O O Si O O Si O O O O Si O Si O Si O O O O O O Si O O O Si O Si O Si Si O Si O Si Si O O Si O O O O O O O Si O Si O O O O O O O O O O Hf O O O O O O Hf Hf O Hf Hf Hf Hf O Hf O O Hf Hf Hf O O O O O O Hf Hf O O O O O O O Hf O O Hf O O O O O Hf O Hf O O O O O O O Hf O Hf O Hf Hf O O O Hf O Hf Hf In O O Na O O O Na In O In In O Na Na O", "tags": "1110011111001010100011011001101010001010101110000111001010011011011101011112112112111111121112112111212211211121221112212111221212211211211122111111111111111111", "positions_angstrom": [[9.324, 10.205, 14.177], [4.97, 4.636, 10.768], [3.251, 4.824, 13.565], [3.596, 3.694, 6.878], [5.059, 10.08, 8.698], [6.31, 4.743, 11.814], [0.905, 8.945, 15.949], [9.766, 10.258, 12.575], [9.61, 1.022, 15.041], [1.781, 7.319, 11.92], [6.963, 6.134, 8.466], [6.933, 4.547, 8.756], [9.822, 9.33, 11.267], [4.485, 0.013, 5.488], [9.108, 3.238, 13.635], [4.47, 0.942, 8.002], [1.756, 1.382, 12.726], [0.477, 1.61, 8.145], [4.698, 9.013, 7.55], [1.615, 8.083, 7.337], [5.836, 4.219, 13.227], [10.19, 5.766, 9.605], [4.222, 6.594, 6.831], [0.696, 4.569, 14.436], [7.477, 3.814, 11.118], [10.227, 4.294, 7.487], [6.672, 10.283, 8.865], [4.347, 9.225, 11.487], [4.165, 2.293, 13.447], [5.058, 1.201, 6.485], [0.231, 4.124, 11.733], [3.952, 9.093, 6.087], [9.947, 10.295, 9.95], [4.401, 7.62, 5.55], [2.312, 8.982, 6.128], [0.42, 6.954, 7.265], [2.036, 4.623, 16.88], [8.428, 6.353, 7.763], [4.43, 3.275, 9.957], [5.656, 6.439, 7.574], [0.674, 8.393, 11.356], [4.059, 3.789, 8.426], [3.23, 1.59, 12.313], [3.447, 2.378, 10.855], [7.152, 3.213, 9.645], [4.502, 2.638, 6.034], [7.608, 0.792, 7.966], [0.862, 3.185, 7.962], [8.03, 2.126, 8.837], [7.048, 7.666, 11.202], [4.657, 3.986, 15.539], [0.776, 4.878, 10.461], [9.959, 5.845, 8.004], [2.048, 3.235, 6.862], [8.481, 8.384, 11.2], [10.395, 0.1, 8.399], [6.717, 7.192, 9.665], [1.39, 3.783, 9.389], [3.802, 5.15, 6.23], [4.21, 9.625, 9.938], [4.036, 0.063, 12.312], [8.996, 0.065, 7.537], [9.725, 6.371, 16.837], [4.419, 3.816, 13.961], [0.916, 9.347, 8.138], [10.088, 4.433, 13.23], [5.77, 2.388, 9.802], [5.867, 8.697, 11.708], [6.688, 1.162, 6.65], [1.882, 6.026, 10.897], [2.917, 7.122, 7.746], [6.786, 6.278, 11.987], [3.321, 9.983, 20.274], [5.482, 5.41, 17.758], [9.019, 9.948, 19.788], [6.693, -0.103, 24.402], [8.215, 2.766, 15.406], [7.094, 7.349, 15.276], [8.623, 5.673, 22.762], [9.388, 3.289, 17.046], [1.532, 3.114, 19.684], [9.887, 3.633, 22.02], [7.931, 0.398, 17.439], [3.72, 8.62, 16.419], [2.203, 5.831, 15.027], [6.849, 2.965, 17.305], [2.685, 1.051, 18.802], [5.367, 6.312, 19.584], [0.138, 2.011, 21.102], [5.22, 5.474, 23.271], [9.067, 7.227, 20.689], [5.526, 2.026, 21.428], [4.13, 7.622, 18.234], [3.533, 9.065, 23.23], [7.016, 9.666, 19.573], [10.286, 5.581, 21.448], [7.559, 7.252, 22.055], [2.739, 9.76, 17.865], [7.655, 8.262, 18.106], [3.952, 2.01, 17.456], [6.605, 4.475, 24.245], [1.661, 7.093, 13.468], [0.325, 7.174, 22.525], [5.453, 9.516, 23.211], [2.623, 8.349, 19.383], [6.366, 8.001, 20.424], [7.367, 2.34, 22.312], [6.072, 5.75, 21.462], [5.634, 0.241, 18.772], [3.868, 4.818, 19.649], [1.945, 2.136, 22.146], [3.511, 7.279, 20.847], [2.697, 0.208, 21.974], [6.018, 7.544, 23.382], [4.046, 6.858, 15.43], [9.164, 6.94, 18.598], [3.812, 1.976, 20.293], [6.338, -0.071, 21.594], [4.579, 3.76, 22.248], [6.517, 2.983, 19.944], [3.466, 6.205, 23.773], [2.912, 3.777, 21.114], [1.644, 7.509, 16.253], [9.848, 0.57, 18.222], [8.501, 8.931, 22.673], [9.845, 0.465, 22.117], [1.034, 1.735, 17.584], [8.858, 2.06, 24.351], [0.675, 7.921, 19.634], [1.794, 5.299, 21.739], [4.413, 0.951, 22.798], [7.882, 3.693, 18.811], [7.816, 9.707, 14.249], [8.135, 0.589, 23.232], [0.043, 9.483, 17.21], [10.162, 8.97, 21.356], [8.259, 3.716, 23.446], [7.581, 5.685, 19.078], [0.938, 0.464, 19.908], [9.396, 2.316, 19.435], [2.416, 7.332, 22.529], [1.412, 9.263, 22.278], [5.845, 1.283, 17.045], [0.559, 3.764, 17.994], [8.866, 6.324, 15.0], [10.291, 8.936, 14.721], [7.608, 4.68, 15.332], [1.594, 9.793, 13.267], [3.273, 8.03, 11.659], [5.298, 9.815, 16.105], [9.413, 5.906, 13.093], [5.853, 0.201, 13.802], [7.358, 9.152, 16.213], [6.619, 1.632, 15.181], [5.896, 5.767, 15.793], [3.947, 4.071, 17.646], [10.125, 5.089, 19.344], [1.15, 2.061, 14.878], [3.934, 6.499, 9.938], [2.232, 9.73, 15.37]]}, "run_times": ["melt and quench of 2 cells with the learned potential PET-MAD, 64 runs (160 atoms): 1,886 to 6,805 s each on 4 vCPUs (AMD EPYC, Intel Xeon).", "r²SCAN relaxation, 128 runs (160 atoms): 115 to 591 s each on 16 vCPUs (AMD EPYC, Intel Xeon).", "HSE06 single point, 4 runs (160 atoms): 429 to 851 s each on 16 vCPUs (AMD EPYC, Intel Xeon)."]}